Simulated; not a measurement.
{"formula": "CsInGe", "space_group": "P4/nmm", "property": "orbital make-up of the electronic states", "method": {"name": "r²SCAN, with Löwdin's projections of the states", "program": "our DFT code", "known_error": "In our tests on 61 crystals, our DFT code and VASP agreed within 0.05 eV on a centre and 1 point on a share nine times in ten, but another choice of orbitals often changes a share by 10 to 60% of itself, and typically moves a centre by 0.1 eV, or by 0.3 for an early metal's d and 0.7 for a metal's p."}, "notes": ["Our DFT code projects the states on free atoms' orbitals, made orthogonal by Löwdin's method, and our own script averages over energy, so counts and shares are approximate.", "A shell's centre is the mean energy of the middle 80% of its filled states, over all its element's atoms, and its marks are the means around their 10% and 90% points. Its count includes its share of the bonds, so a formally empty shell has one too.", "Energies are from the Fermi level, and states are counted down to −17 eV. A shell may have gaps between its marks, so its centre is a mean and needn't be a level. Weight in a distant band can pull a mark far out, and the centre too.", "Densities of states are of both spins, and are converged to about 5%, except beside narrow peaks and in dips. Those at the Fermi level are averaged over about 0.1 eV, so beside a steep edge they take in its tail.", "The empty d shell of Cs isn't projected on, though those of Ca, Sr and Ba are. So the other atoms' figures take in part of that weight, and can read up to about a fifth higher than they would beside one of those three.", "The rest of the states lies in shells that aren't named, such as most elements' outer s, or in no orbital, as between the atoms. Most metals' empty p shells aren't projected on, so their neighbours' counts and shares take in part of that weight.", "These states are calculated without spin–orbit coupling, which would split Cs 5p and In 5p."], "structure": {"origin_choice": 2, "cell": {"a": 4.708, "c": 9.101}, "sites": [["Cs", "2c", 0.25, 0.25, 0.3465], ["In", "2a", 0.75, 0.25, 0], ["Ge", "2c", 0.25, 0.25, 0.8189]], "relaxed_in": "r²SCAN", "starting_structure": "a calculated one from the Alexandria database"}, "values": {"filled_shells": {"Cs 5p": {"electrons_per_atom": 5.9, "centre_eV": -10.15, "lower_mark_eV": -10.6, "upper_mark_eV": -9.5}, "In 5s": {"electrons_per_atom": 1.1, "centre_eV": -5.36, "lower_mark_eV": -9.6, "upper_mark_eV": -2.4}, "In 5p": {"electrons_per_atom": 1.8, "centre_eV": -3.84, "lower_mark_eV": -9.4, "upper_mark_eV": -0.9}, "Ge 4s": {"electrons_per_atom": 1.5, "centre_eV": -7.54, "lower_mark_eV": -10.0, "upper_mark_eV": -3.8}, "Ge 4p": {"electrons_per_atom": 3.2, "centre_eV": -1.93, "lower_mark_eV": -5.7, "upper_mark_eV": -0.5}}, "states_at_the_fermi_level_per_eV_per_atom": 0.18, "mean_states_per_eV_per_atom_in_ranges_from_the_fermi_level": {"−1.5 to 0 eV": 0.54, "−0.3 to 0 eV": 0.2, "0 to 0.3 eV": 0.2, "0 to 1.5 eV": 0.18}, "shares_at_the_fermi_level_percent": {"Ge 4p": 69, "In 5p": 15, "In 5s": 7, "Ge 4s": 1, "the rest": 8}, "states_at_the_fermi_level_per_eV_per_atom_of_its_element": {"In 5s": 0.04, "In 5p": 0.081, "Ge 4s": 0.007, "Ge 4p": 0.38}}, "ground_state": {"method": "r²SCAN", "program": "our DFT code", "energy_above_hull_meV_per_atom": 37, "magnetic_order": "none"}, "notes_on_the_results": {"notes": ["Within 1.5 eV of the Fermi level the density of states, per eV and atom and averaged over about 0.1 eV, is highest (0.81) at −1.30 eV. It stays above half of that from −1.93 to −0.38 eV, which reaches beyond those 1.5 eV. Within 1.5 eV of the Fermi level it is lowest (0.10) at +0.50 eV."]}, "run_times": {"this_property": ["Our DFT code, r²SCAN single point with density of states (6 atoms, 256 k-points, 1,568-point k-mesh for the density of states): 63 s on 4 vCPUs (Intel Xeon)."]}}